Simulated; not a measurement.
{"formula": "Y6C2I7", "space_group": "C2/m", "property": "Bader charges", "method": {"name": "r²SCAN+rVV10, with Bader's analysis of the density", "program": "our DFT code", "known_error": "In our tests on over 100 crystals, our DFT code's and VASP's mean charges of an element differed by 0.01 e in the median, and by about 0.3 e at most, in perchlorates, where our DFT code's match a calculation with all the electrons."}, "notes": ["Sites are numbered by element in the order of the structure's list, and are given only where an element's atoms differ by 0.05 e or more.", "A Bader charge is not an oxidation state: in a salt it's usually smaller, and in an alloy it also counts how the atoms share the space.", "Our own script averages the atoms' charges, and gives any maximum of the density on a bond between two like atoms of a non-metal or metalloid to those atoms.", "Electrons between the atoms, as in an electride, count as an atom's unless the density has a maximum there.", "The values leave out spin–orbit coupling.", "The remaining notes are on the crystal's structure and ground state.", "Without a U, r²SCAN+rVV10 can turn an insulating oxide or halide with moments into a metal.", "r²SCAN+rVV10 can give a metal moments that are too large, or that the real one lacks, and can choose the wrong order."], "caution": "The crystal's structure or ground state is in some doubt; see the notes after the results.", "values": {"mean_charges_e": {"Y": 1.69, "C": -2.46, "I": -0.74}, "charges_of_unlike_sites_e": {"Y1": 1.69, "Y2": 1.66, "Y3": 1.71}, "mean_basin_volumes_Å3": {"Y": 16.3, "C": 22.6, "I": 42.3}}, "structure": {"cell": {"a": 21.613, "b": 3.918, "c": 12.439, "beta": 123.46}, "sites": [["Y", "4i", 0.1899, 0, 0.8698], ["Y", "4i", 0.2669, 0, 0.3231], ["Y", "4i", 0.3629, 0, 0.9423], ["C", "4i", 0.2203, 0, 0.1001], ["I", "2a", 0, 0, 0], ["I", "4i", 0.1063, 0, 0.5587], ["I", "4i", 0.3396, 0, 0.667], ["I", "4i", 0.4454, 0, 0.2289]], "relaxed_in": "r²SCAN+rVV10", "starting_structure": "a calculated one from the Materials Project"}, "ground_state": {"method": "r²SCAN+rVV10", "program": "our DFT code", "energy_above_hull_meV_per_atom": 0, "magnetic_order": "ferromagnetic", "kind_of_order_is_decided_in_this_method": false}, "notes_on_the_results": {"notes": ["The remaining notes are on the crystal's structure and ground state.", "The magnetic order is undecided, since the lowest states are too close to rank with confidence."]}, "run_times": {"this_property": ["Our DFT code, r²SCAN+rVV10 single point with Bader charges (15 atoms, 216 k-points, spin-polarised): 1.9 min on 16 vCPUs (AMD EPYC)."]}}